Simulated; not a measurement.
{"formula": "YPtGe2", "space_group": "Immm", "property": "plasma frequency and Fermi velocity", "method": {"name": "r²SCAN", "program": "The DFT code and BoltzTraP2 26.3.1", "known_error": "In our tests on 28 metals, its plasma frequencies missed the measured ones by 13% in the median and were mostly too high, most of all in the magnets Fe and FeSn, at 1.7 and 2.6 times the measured."}, "notes": ["BoltzTraP2 interpolated the bands from 793 irreducible k-points. The sums over the Fermi surface are at 300 K, without spin–orbit coupling. The plasma frequency is Drude's, unscreened. All electrons are taken to have one mean free path λ, which isn't calculated. Correlations that make electrons heavier are left out."], "values": {"plasma_frequency_eV": 3.41, "rms_fermi_velocity_1e5_m_per_s": 5.6, "resistivity_times_mean_free_path_1e-16_ohm_m2": 25.7, "lowest_plasma_frequency_eV": 2.42, "highest_plasma_frequency_eV": 4.15, "resistivity_times_mean_free_path_along_best_axis_1e-16_ohm_m2": 18.5, "resistivity_times_mean_free_path_along_worst_axis_1e-16_ohm_m2": 44.5}, "structure": {"cell": {"a": 4.323, "b": 8.699, "c": 16.436}, "sites": [["Y", "4g", 0, 0.2381, 0], ["Y", "4i", 0, 0, 0.2008], ["Pt", "8l", 0, 0.2474, 0.3518], ["Ge", "4i", 0, 0, 0.4275], ["Ge", "4j", 0.5, 0, 0.0739], ["Ge", "8l", 0, 0.3496, 0.2014]], "relaxed_in": "r²SCAN", "starting_structure": "a calculated one from the Materials Project"}, "ground_state": {"method": "r²SCAN", "program": "dft", "energy_above_hull_meV_per_atom": 0, "magnetic_order": "none"}, "notes_on_the_results": {"notes": ["The plasma frequency is 4.15 eV along a, 3.43 along c and 2.42 along b, with a root mean square of 3.41. On their own k-mesh, these sums have 0.27 states per eV and atom at the Fermi level.", "The resistivity times λ is 18.5 × 10⁻¹⁶ Ω m² along a, 24.9 along c and 44.5 along b, with a harmonic mean of 25.7."]}, "run_times": {"this_property": ["r²SCAN single point with band energies, 7 runs (16 atoms, 135 k-points): from 12 s (bands at 60 k-points) to 52 s (bands at 793 k-points) on 16 vCPUs (AMD EPYC), summing to 3.1 min.", "BoltzTraP2, band interpolation and Boltzmann transport, 4 runs (16 atoms, 6 bands): from 3 s (60 irreducible k-points) to 8 s (793 irreducible k-points) on 4 vCPUs (AMD EPYC), summing to 21 s.", "Together these used 52 vCPU-minutes."]}}